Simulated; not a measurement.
{"formula": "Cs2HgPdCl6", "space_group": "I4/mmm", "property": "band gap under pressure", "method": {"name": "r²SCAN+rVV10, from cells of slightly less and more volume with the shape and atoms relaxed, at 0 K", "program": "dft", "known_error": "In our tests of r²SCAN on nine mostly stiff crystals without moments, the gap's dE/d ln V was on average 1.0 eV from the measured one and its dE/dP 7 meV per GPa, though a soft crystal's error per GPa can be many times that."}, "notes": ["The slopes leave out spin–orbit coupling, which can change them.", "The remaining notes are on the crystal's structure and ground state.", "In our tests on compounds of Rh, Ir, Pd, Pt or Au with oxygen or a halogen, the gap in r²SCAN+rVV10 was typically 30 to 50% narrower than HSE06's, which may itself be too wide."], "structure": {"cell": {"a": 7.387, "c": 10.592}, "sites": [["Cs", "4d", 0, 0.5, 0.25], ["Hg", "2a", 0, 0, 0], ["Pd", "2b", 0, 0, 0.5], ["Cl", "4e", 0, 0, 0.2225], ["Cl", "8h", 0.2775, 0.2775, 0]], "relaxed_in": "r²SCAN+rVV10", "starting_structure": "a measured one from the Crystallography Open Database"}, "values": {"gap_slope_with_pressure_meV_per_GPa": -225, "gap_slope_with_log_volume_eV": 5.04, "least_direct_gap_slope_with_log_volume_eV": 4.0, "hydrostatic_bulk_modulus_GPa": 22.4}, "ground_state": {"method": "r²SCAN+rVV10", "program": "dft", "energy_above_hull_meV_per_atom": 0, "band_gap_eV": 1.11, "band_gap_with_spin_orbit_eV": 1.11, "magnetic_order": "none"}, "notes_on_the_results": {"notes": ["With 2% less and more volume (steps of 0.02 in ln V), and the shape and atoms relaxed, the pressure changes by +0.48 and −0.42 GPa, which is a bulk modulus of 22.4 GPa. Each 1% of volume changes a by 0.31% and c by 0.37%.", "The r²SCAN+rVV10 gap changes by −105 meV when squeezed and by +97 meV when stretched, so dE/d ln V is 5.04 eV and dE/dP is −224.7 meV per GPa.", "The least direct gap changes by −83 meV when squeezed and by +77 meV when stretched, so its dE/d ln V is 4.00 eV and its dE/dP is −178.2 meV per GPa."]}, "run_times": {"this_property": ["r²SCAN+rVV10 relaxation in a fixed cell, 5 runs (10 atoms, 5×5×5 k-mesh): from 7 s (2 steps) to 12 s (4 steps) on 16 vCPUs (AMD EPYC), summing to 44 s.", "r²SCAN+rVV10 single point with band energies, 3 runs (10 atoms, 3×3×3 k-mesh, bands at 35 k-points): 12 s each on 4 vCPUs (AMD EPYC), summing to 36 s.", "Together these used 14 vCPU-minutes."]}}